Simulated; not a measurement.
{"material": "amorphous Si₃₉La₃₁Zr₃₀ oxide", "family": "amorphous high-κ oxides", "design": {"base": "Zr", "second": "La", "second_percent": 31, "third": "Si", "third_percent": 39, "fourth": null, "fourth_percent": 0, "nitrogen": 0}, "nominal_atomic_percent": {"La": 10.9, "O": 64.85, "Si": 13.71, "Zr": 10.54}, "method": "One cell of this glass, which learned potentials quenched from the melt and DFT then relaxed. One cell's values scatter about the glass's. Springs kept the hot anions from pairing. So fast a quench leaves more disorder than a real glass has, and the composition may really crystallise or unmix. VASP then calculated the cells in r²SCAN+rVV10 at one k-point, without spin. A cell counts as relaxed if no force is over 0.15 eV/Å. A learned potential proposes how the ions follow a strain or a field, and directions in which it slides are pinned. That can leave one cell's modulus a fifth too high. The moduli are Voigt's averages, an upper bound. Neighbours are counted within 1.32 times the cation's usual distance to its three nearest anions, and their means are over the cations. The mean bond length averages each kind of bond's median. The formation energy is from the elements' crystals and molecules, whose runs had their own cutoff and k-meshes, with no correction. The electrons' responses are plain r²SCAN's. The spectrum is of independent electrons on a finer mesh, with the empty bands raised by HSE06's shift. Tauc's line is fitted where α is 30,000 to 200,000 per cm, and no gap is given where it ends well below the cells' lowest transitions. The index is at 633 nm, from ε∞ in a finite field, with that spectrum's dispersion.", "check_against_measurements": {"summary": "Against measurements on dense films and bulk glasses of oxides and oxynitrides, this method's mean error, and its root-mean-square error in a change, were: density 1% low and 5% (45 cases); Young's modulus 18% low and 21% (29 cases); index 1% high and 3% (34 cases); dielectric constant κ 3% low and 37% (76 cases); Tauc gap 13% low and 23% (31 cases, and 1 with no value). Over amorphous materials of all sorts, they were 1% high and 2% for 50 bond lengths, and 1% high and 13% for 53 coordination numbers. No formation energy or thermal conductivity was compared.", "properties": {"density": {"bar": "met", "least_change_taken_as_resolved": "12%"}, "Young's modulus": {"bar": "missed, with an error in a change of 21% (23% among films), against a bar of 11% and 64% for predicting no change", "least_change_taken_as_resolved": "26%"}, "refractive index": {"bar": "missed, with an error in a change of 4.1% among films, against a bar of 3.5% and 19% for predicting no change", "least_change_taken_as_resolved": "7%"}, "dielectric constant κ": {"bar": "missed, with an error in a change of 37% (45% among films), against a bar of 15% and 90% for predicting no change", "least_change_taken_as_resolved": "57%"}, "Tauc gap": {"bar": "missed, with an error in a change of 23%, against a bar of 9% and 39% for predicting no change", "least_change_taken_as_resolved": "26%"}, "mean bond length": {"bar": "missed, with an error in a change of 2.7% among films, against a bar of 2% and 22% for predicting no change", "least_change_taken_as_resolved": "4%"}, "mean coordination number": {"bar": "missed, with an error in a change of 13% (15% among films), against a bar of 10% and 69% for predicting no change", "least_change_taken_as_resolved": "17%"}}}, "known_limit": "In the comparison with measurements, five of nine films with much La or Zr had a calculated κ of 1.6 to 1.8 times the measured one, though two of LaLuO₃ had a third too little. So a rise in κ that comes from adding either may not be real.", "atoms_in_the_cell": {"La": 12, "O": 66, "Si": 14, "Zr": 10}, "density_g_per_cm3": 4.615, "youngs_modulus_gpa": 77.705, "mean_coordination": 5.417, "mean_bond_length_angstrom": 2.13, "formation_energy_ev_per_atom": -3.437, "static_dielectric_constant": 14.623, "refractive_index": 1.876, "tauc_gap_ev": 5.68, "bulk_modulus_gpa": 74.211, "shear_modulus_gpa": 29.312, "electronic_dielectric_constant": 3.431, "hse06_gap_between_levels_at_gamma_ev": 5.148, "failures": [], "structure_from_the_learned_potential": {"cubic_cell_side_angstrom": 11.335, "positions_angstrom": {"La": [[4.445, 11.116, 8.901], [8.278, 7.203, 5.679], [5.1, 10.026, 5.352], [4.585, 3.425, 2.836], [5.172, 10.153, 1.015], [0.483, 3.248, 5.619], [2.86, 6.953, 1.83], [10.827, 1.737, 1.255], [4.009, 5.76, 5.798], [1.122, 9.636, 11.005], [8.859, 5.446, 1.943], [0.001, 1.012, 8.912]], "O": [[1.075, 9.752, 5.989], [6.959, 4.234, 5.431], [6.305, 9.427, 7.67], [1.87, 7.077, 6.067], [4.941, 9.123, 10.205], [5.798, 6.5, 7.241], [7.05, 1.979, 10.89], [5.763, 4.45, 9.941], [5.035, 4.018, 7.366], [4.158, 0.467, 10.966], [6.877, 6.918, 9.58], [11.13, 5.405, 6.618], [1.045, 2.986, 0.418], [3.889, 9.01, 7.111], [4.761, 5.779, 3.358], [1.446, 1.906, 7.291], [8.567, 5.732, 7.593], [11.156, 7.617, 8.322], [9.193, 5.354, 4.441], [7.439, 2.991, 7.786], [2.765, 10.027, 1.387], [0.339, 3.12, 3.236], [3.104, 7.122, 8.683], [9.299, 5.889, 10.207], [10.461, 10.175, 0.85], [7.18, 0.204, 9.024], [6.633, 0.533, 6.196], [2.872, 1.3, 2.102], [9.343, 3.161, 5.996], [7.308, 6.872, 3.297], [6.247, 1.872, 3.983], [9.171, 9.106, 7.242], [8.589, 3.033, 3.628], [9.118, 3.37, 0.739], [10.737, 7.559, 5.117], [6.741, 3.88, 1.612], [11.139, 5.48, 1.947], [1.83, 7.369, 11.035], [2.234, 10.103, 8.92], [9.638, 9.452, 3.381], [4.359, 1.345, 7.099], [10.892, 10.11, 9.007], [1.485, 8.128, 3.193], [4.224, 3.307, 0.544], [1.07, 5.408, 9.347], [2.304, 4.379, 6.575], [3.873, 10.744, 3.586], [1.094, 11.013, 3.255], [7.559, 10.661, 0.037], [9.455, 0.996, 10.451], [8.231, 7.532, 0.601], [7.292, 9.998, 2.615], [4.189, 3.207, 5.104], [7.806, 1.419, 1.85], [9.297, 1.028, 7.446], [5.066, 7.986, 2.072], [10.145, 3.345, 8.416], [8.597, 0.449, 4.113], [5.375, 7.805, 4.764], [9.054, 8.502, 9.792], [0.895, 5.357, 4.351], [3.459, 5.481, 10.68], [7.647, 9.603, 5.236], [1.162, 0.602, 10.91], [2.398, 4.723, 2.404], [3.379, 3.038, 9.587]], "Si": [[7.889, 0.646, 10.41], [8.299, 7.151, 10.327], [0.483, 6.422, 5.533], [7.619, 2.769, 0.861], [10.084, 8.82, 8.545], [8.463, 4.031, 4.916], [8.28, 10.194, 3.888], [7.738, 1.658, 3.44], [4.312, 4.1, 10.485], [5.718, 7.134, 3.308], [2.601, 11.092, 2.645], [0.833, 4.621, 2.817], [2.29, 6.325, 9.878], [8.982, 2.624, 7.516]], "Zr": [[5.211, 7.988, 8.596], [2.671, 1.893, 0.161], [7.834, 10.758, 7.274], [5.822, 2.462, 6.059], [0.354, 9.283, 4.18], [6.713, 4.985, 8.234], [8.741, 9.471, 1.132], [10.526, 5.451, 8.582], [1.915, 8.744, 7.469], [3.174, 2.931, 7.536]]}}, "structure_relaxed_by_dft": {"cubic_cell_side_angstrom": 11.317, "positions_angstrom": {"La": [[4.46, 11.099, 8.885], [8.218, 7.183, 5.68], [5.062, 10.045, 5.37], [4.581, 3.448, 2.846], [5.165, 10.119, 1.025], [0.484, 3.233, 5.586], [2.832, 6.931, 1.818], [10.803, 1.73, 1.226], [3.985, 5.781, 5.807], [1.121, 9.622, 10.995], [8.851, 5.446, 1.94], [0.015, 1.0, 8.883]], "O": [[1.068, 9.755, 5.983], [6.959, 4.233, 5.44], [6.275, 9.43, 7.672], [1.854, 7.072, 6.06], [4.929, 9.087, 10.201], [5.824, 6.499, 7.206], [7.041, 1.989, 10.863], [5.788, 4.438, 9.935], [5.025, 4.014, 7.372], [4.159, 0.452, 10.961], [6.865, 6.912, 9.564], [11.109, 5.378, 6.605], [1.055, 2.999, 0.422], [3.868, 9.0, 7.11], [4.727, 5.781, 3.395], [1.448, 1.901, 7.262], [8.567, 5.717, 7.584], [11.153, 7.585, 8.312], [9.191, 5.364, 4.439], [7.428, 2.97, 7.774], [2.736, 10.015, 1.384], [0.299, 3.13, 3.211], [3.109, 7.086, 8.647], [9.277, 5.869, 10.197], [10.446, 10.171, 0.858], [7.173, 0.195, 9.015], [6.634, 0.536, 6.19], [2.858, 1.315, 2.11], [9.336, 3.145, 5.984], [7.284, 6.862, 3.294], [6.248, 1.876, 3.982], [9.14, 9.055, 7.232], [8.583, 3.049, 3.611], [9.105, 3.381, 0.73], [10.71, 7.557, 5.118], [6.726, 3.892, 1.614], [11.143, 5.523, 1.929], [1.834, 7.356, 10.991], [2.229, 10.108, 8.914], [9.6, 9.438, 3.36], [4.35, 1.317, 7.066], [10.894, 10.08, 8.956], [1.484, 8.12, 3.195], [4.236, 3.286, 0.548], [1.087, 5.364, 9.323], [2.29, 4.377, 6.558], [3.911, 10.728, 3.539], [1.105, 11.003, 3.282], [7.547, 10.648, 0.057], [9.447, 0.989, 10.434], [8.206, 7.52, 0.61], [7.248, 10.012, 2.625], [4.167, 3.186, 5.121], [7.801, 1.427, 1.836], [9.291, 1.004, 7.432], [5.037, 7.946, 2.047], [10.132, 3.318, 8.409], [8.609, 0.463, 4.104], [5.357, 7.835, 4.753], [9.055, 8.485, 9.786], [0.89, 5.349, 4.336], [3.468, 5.455, 10.659], [7.63, 9.602, 5.242], [1.15, 0.619, 10.891], [2.401, 4.702, 2.401], [3.396, 3.017, 9.562]], "Si": [[7.876, 0.641, 10.402], [8.284, 7.14, 10.319], [0.466, 6.406, 5.524], [7.602, 2.784, 0.85], [10.072, 8.785, 8.525], [8.464, 4.035, 4.909], [8.252, 10.191, 3.889], [7.74, 1.668, 3.427], [4.334, 4.077, 10.467], [5.694, 7.131, 3.309], [2.6, 11.081, 2.646], [0.825, 4.623, 2.797], [2.301, 6.293, 9.849], [8.971, 2.603, 7.504]], "Zr": [[5.201, 7.971, 8.583], [2.676, 1.894, 0.163], [7.834, 10.729, 7.267], [5.819, 2.452, 6.052], [0.334, 9.269, 4.174], [6.716, 4.976, 8.219], [8.728, 9.455, 1.16], [10.517, 5.42, 8.574], [1.888, 8.741, 7.463], [3.176, 2.927, 7.502]]}}, "run_times": ["melt and quench on the learned potential PET-MAD-S 1.6 (with VASP's single points, to correct its pressure), 6 runs (97 to 102 atoms): 5,049 to 6,894 s each on 4 vCPUs (AMD EPYC, Intel Xeon).", "r²SCAN+rVV10 relaxation in VASP, 6 runs (97 to 102 atoms): 320 to 1,469 s each on 16 vCPUs (AMD EPYC, Intel Xeon).", "r²SCAN response to a field in VASP, 4 runs (97 to 102 atoms): 1,616 to 4,037 s each on 16 vCPUs (AMD EPYC, Intel Xeon).", "r²SCAN+rVV10 force constants in VASP, 4 runs (97 to 102 atoms): 636 to 1,105 s each on 16 vCPUs (AMD EPYC, Intel Xeon).", "r²SCAN+rVV10 elastic constants in VASP, 6 runs (97 to 102 atoms): 1,163 to 1,985 s each on 16 vCPUs (AMD EPYC, Intel Xeon).", "HSE06 levels in VASP, 4 runs (97 to 102 atoms): 205 to 493 s each on 16 vCPUs (AMD EPYC, Intel Xeon).", "r²SCAN optical spectrum in VASP, 4 runs (97 to 102 atoms): 946 to 1,634 s each on 16 vCPUs (AMD EPYC, Intel Xeon).", "r²SCAN response to a field in VASP (again, by damped steps, as the Born charges had missed their sum rule), 2 runs (97 to 102 atoms): 2,714 to 3,364 s each on 16 vCPUs (AMD EPYC)."]}